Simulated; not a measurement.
{"formula": "CoPt4Cu", "space_group": "P4/mmm", "property": "orbital make-up of the electronic states", "method": {"name": "r²SCAN, with Löwdin's projections of the states", "program": "our DFT code", "known_error": "In our tests on 61 crystals, our DFT code and VASP agreed within 0.05 eV on a centre and 1 point on a share nine times in ten, but another choice of orbitals often changes a share by 10 to 60% of itself, and typically moves a centre by 0.1 eV, or by 0.3 for an early metal's d and 0.7 for a metal's p."}, "notes": ["Our DFT code projects the states on free atoms' orbitals, made orthogonal by Löwdin's method, and our own script averages over energy, so counts and shares are approximate.", "A shell's centre is the mean energy of the middle 80% of its filled states, over all its element's atoms, and its marks are the means around their 10% and 90% points. Its count includes its share of the bonds, so a formally empty shell has one too.", "Energies are from the Fermi level, and states are counted down to −12 eV. A shell may have gaps between its marks, so its centre is a mean and needn't be a level. Weight in a distant band can pull a mark far out, and the centre too.", "Densities of states are of both spins, and are converged to about 5%, except beside narrow peaks and in dips. Those at the Fermi level are averaged over about 0.1 eV, so beside a steep edge they take in its tail.", "The rest of the states lies in shells that aren't named, such as most elements' outer s, or in no orbital, as between the atoms. Most metals' empty p shells aren't projected on, so their neighbours' counts and shares take in part of that weight.", "These states are calculated without spin–orbit coupling, which would split Pt 5d.", "The remaining notes are on the crystal's structure and ground state.", "r²SCAN puts the magnetic metals Cr, Fe and Co too low in energy beside many of their compounds, so one that has been made can seem unstable, most of all where that element is among its competing phases.", "r²SCAN can give a metal moments that are too large, or that the real one lacks, and can choose the wrong order."], "values": {"filled_shells": {"Co 3d": {"electrons_per_atom": 7.6, "centre_eV": -2.85, "lower_mark_eV": -5.2, "upper_mark_eV": -0.6}, "Pt 5d": {"electrons_per_atom": 9.0, "centre_eV": -3.33, "lower_mark_eV": -6.0, "upper_mark_eV": -0.7}, "Cu 3d": {"electrons_per_atom": 9.7, "centre_eV": -2.41, "lower_mark_eV": -4.2, "upper_mark_eV": -0.9}}, "states_at_the_fermi_level_per_eV_per_atom": 0.75, "mean_states_per_eV_per_atom_in_ranges_from_the_fermi_level": {"−1.5 to 0 eV": 1.44, "−0.3 to 0 eV": 1.06, "0 to 0.3 eV": 0.67, "0 to 1.5 eV": 0.59}, "shares_at_the_fermi_level_percent": {"Pt 5d": 56, "Co 3d": 25, "Cu 3d": 8, "the rest": 11}, "states_at_the_fermi_level_per_eV_per_atom_of_its_element": {"Co 3d": 1.11, "Pt 5d": 0.63, "Cu 3d": 0.35}}, "structure": {"cell": {"a": 2.725, "c": 11.326}, "sites": [["Co", "1a", 0, 0, 0], ["Pt", "2g", 0, 0, 0.3406], ["Pt", "2h", 0.5, 0.5, 0.1574], ["Cu", "1d", 0.5, 0.5, 0.5]], "relaxed_in": "r²SCAN", "starting_structure": "a calculated one from the Alexandria database"}, "ground_state": {"method": "r²SCAN", "program": "our DFT code", "energy_above_hull_meV_per_atom": 23, "magnetic_order": "antiferromagnetic"}, "notes_on_the_results": {"notes": ["Within 1.5 eV of the Fermi level the density of states, per eV and atom and averaged over about 0.1 eV, is highest (1.76) at −1.10 eV. Within 1.5 eV of the Fermi level it is lowest (0.30) at the upper end of that range."]}, "run_times": {"this_property": ["Our DFT code, r²SCAN single point with density of states (12 atoms, 507 k-points, 1,728-point k-mesh for the density of states, spin-polarised): 37 s on 16 vCPUs (AMD EPYC)."]}}